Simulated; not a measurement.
{"formula": "Ni12Sn3Ge", "space_group": "P4/mmm", "property": "magnetic ground state among collinear orders", "method": {"name": "r²SCAN", "program": "dft", "known_error": "On metals of V to Ni other than oxides and halides in our tests, it told rightly whether a magnet has a net moment or is an antiferromagnet in 82 of 96, made strong magnets' net moments 14% too large on average, and gave moments to 13 of 22 that have no magnetic order. Its competing phases and elements may have used any of our builds. Put on one zero, their energies agreed within 0.13 meV per atom in nine of ten, but about one magnetic run in fifty ended in another state."}, "notes": ["The moments are spins alone, and a site's is that within a sphere whose radius is about 0.4 of its atom's shortest bond.", "A label such as Ni2 counts that element's sites, in the structure's order.", "The values with spin–orbit coupling rest on a further run, with no atom moved and the spins started along c. All the others leave it out.", "Moments that are too large can reverse the polarisation's sign, as they do in iron.", "In our tests r²SCAN made most magnetic metals' net moments too large, a few by over half. A weak moment can be several times too large, and even a large one may not be real."], "caution": "Some of these results are doubtful; see the notes after them.", "values": {"magnetic_order": "ferromagnetic", "kind_of_order_is_decided_in_this_method": false, "net_moment_μB_per_formula_unit": 0.54, "magnetisation_T": 0.032, "site_moments_μB": {"Ni2": 0.2, "Ni3": 0.04, "Ni5": 0.07}, "spin_polarisation_at_fermi_level_percent": -48, "with_spin_orbit": {"sizes_of_spin_moments_μB": {"Ni": {"from": 0.01, "to": 0.17}}, "net_spin_moment_μB_per_formula_unit": 0.46}, "without_it_on_the_same_k_points": {"sizes_of_spin_moments_μB": {"Ni": {"from": 0.01, "to": 0.18}}, "net_spin_moment_μB_per_formula_unit": 0.48}, "list_of_orders": [{"order": "parallel spins", "energy_meV_per_magnetic_atom": 0}, {"order": "spins opposed in all of the Ni2–Ni2 pairs at 14.55 Å", "energy_meV_per_magnetic_atom": 0.3}, {"order": "no moments", "energy_meV_per_magnetic_atom": 7.7}]}, "structure": {"cell": {"a": 3.658, "c": 14.547}, "sites": [["Ni", "1a", 0, 0, 0], ["Ni", "1b", 0, 0, 0.5], ["Ni", "2g", 0, 0, 0.2561], ["Ni", "4i", 0, 0.5, 0.1279], ["Ni", "4i", 0, 0.5, 0.3849], ["Sn", "1c", 0.5, 0.5, 0], ["Sn", "2h", 0.5, 0.5, 0.2554], ["Ge", "1d", 0.5, 0.5, 0.5]], "relaxed_in": "r²SCAN", "starting_structure": "a calculated one from the Alexandria database"}, "ground_state": {"method": "r²SCAN", "program": "dft", "energy_above_hull_meV_per_atom": 9}, "notes_on_the_results": {"notes": ["By their coarse meshes of k-points, the list's energies can be several meV off.", "The polarisation is averaged over about 0.1 eV, and is negative since it favours the minority spin.", "The magnetic order is undecided, since the lowest states are too close to rank with confidence. One of them has opposed spins and no net moment, and the values are for another. DFT often gives a metal weak moments that the real one lacks, so this one's may not be real.", "This is the lowest state found from ten collinear starts. The list's distances and energies, per magnetic atom, are from rougher runs with fewer k-points, on the structure relaxed from parallel spins. With the full k-points, and relaxed only where that promised a gain, the best other state lies 0.3 meV per magnetic atom higher. The atoms that count as magnetic here are 1/12 of the Ni."]}}